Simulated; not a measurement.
{"formula": "Ba2ScF8", "space_group": "C2/m", "property": "lattice thermal conductivity", "of": {"temperature_K": 300}, "method": {"name": "harmonic phonons by finite displacements in r²SCAN", "program": "Our DFT code for the forces and phonopy 4.13 for the interpolation, with our own scripts for the force constants and sums", "known_error": "In our tests of r²SCAN, 11 of 136 crystals with a measured structure had an imaginary mode, and in 7 crystals whose lowest mode was at 20i to 73i cm⁻¹, VASP's lay within 9 cm⁻¹ of it."}, "notes": ["Wavevectors q are in the reciprocal axes of the conventional cell.", "The remaining notes are on the crystal's structure and ground state.", "Where the moments lie on non-metals, the gap in r²SCAN can be far narrower than a hybrid functional's.", "r²SCAN can choose the wrong magnetic order, or give one to a crystal that really has none."], "caution": "The crystal's structure or ground state is in some doubt; see the notes after the results.", "structure": {"cell": {"a": 15.322, "b": 4.324, "c": 5.323, "beta": 109.93}, "sites": [["Ba", "4i", 0.3272, 0, 0.317], ["Sc", "2a", 0, 0, 0], ["F", "4i", 0.0843, 0, 0.3795], ["F", "4i", 0.1173, 0, 0.9175], ["F", "4i", 0.2773, 0, 0.7526], ["F", "4i", 0.4963, 0, 0.1748]], "relaxed_in": "r²SCAN", "starting_structure": "a calculated one from the Alexandria database"}, "values": {"conductivity_W_per_m_K": null}, "ground_state": {"method": "r²SCAN", "program": "our DFT code", "energy_above_hull_meV_per_atom": 111, "magnetic_order": "ferromagnetic", "kind_of_order_is_decided_in_this_method": false}, "notes_on_the_results": {"notes": ["No conductivity was calculated, since the Boltzmann equation needs every phonon to be real.", "There are imaginary modes at 6 of the 6 wavevectors that were calculated. The lowest calculated mode is 110i cm⁻¹ at q = (1/2, 1/2, 0). It has 84% of its kinetic energy on F and 15% on Sc. F moves furthest. So the crystal would distort at 0 K, unless zero-point motion prevents it. Heat can make such a structure stable, which harmonic phonons can't show.", "The remaining notes are on the crystal's structure and ground state.", "The magnetic order is undecided, since the lowest states are too close to rank with confidence.", "The gap depends on the order: in r²SCAN and on the same k-points, another state, with opposed spins and no net moment, has a gap that is 0.15 eV wider."]}, "run_times": {"this_property": ["Our DFT code, r²SCAN single point, 99 runs (spin-polarised): from 8 s (11 atoms, 384 k-points) to 98 s (22 atoms, 192 k-points) on 16 vCPUs, summing to 75 min.", "Our DFT code, PBEsol single point (11 atoms, 64 k-points, spin-polarised): 15 s on 4 vCPUs (Intel Xeon).", "Our DFT code, PBEsol relaxation, 4 runs (11 atoms, spin-polarised): from 10 s (576 k-points, 3 steps) to 13 s (243 k-points, 4 steps) on 16 vCPUs, summing to 47 s.", "Our DFT code, PBEsol single point with band energies, 2 runs (11 atoms, 576 k-points, spin-polarised): 17 s (bands at 34 k-points) and 37 s (bands at 348 k-points) on 16 vCPUs (Intel Xeon).", "phonopy, phonon spectrum and thermal properties from given force constants (11 atoms): 4 s on 4 vCPUs (AMD EPYC).", "phonopy, phonon density of states from given force constants (11 atoms): 2 s on 4 vCPUs (AMD EPYC).", "Together these used 21 vCPU-hours."]}}